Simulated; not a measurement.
{"material": "amorphous SiO₂/largely crystalline HfO₂ with an oxide layer of 50% In and 50% Nb", "family": "dipole layers between amorphous silica and largely crystalline hafnia", "design": {"dopant": "Nb", "codopant": "In", "share": 50}, "added_cations_1e14_per_cm2": {"In": 3.63, "Nb": 3.63}, "method": "Learned potentials made this structure. NEP89 quenched the two films, and PET-MAD relaxed them, and then, with every mass set to 25 u, melted the middle of the stack at 5000 K, held it at 3200 K for 4.5 ps, cooled it to 1400 K in 9 ps and then to 100 K, and relaxed it. r²SCAN at 500 eV (PAW, Γ point, dipole correction) then relaxed it for up to 12 steps, towards 0.12 eV/Å. Atoms tagged 0 stayed where the potentials put them, and those tagged 2 moved as one body. The undoped stacks' and crystalline oxides' values were calculated beforehand in the DFT code, with the same PAW files. A threshold shift is the vacuum step of a blank, which is the same stack with a layer of HfO₂, less this stack's.", "check_against_measurements": "This method missed its check: for six elements, differences between mean shifts were 0.32 V off, where 0.25 was allowed and predicting no change gives 0.44. That supports a large change's direction, and not its size. The other quantities are unchecked. No measured shift was compared for In. No measured shift was compared for Nb.", "limits": "There is no silicon channel, gate metal or fixed charge, and the layer was put at the interface by hand. The potentials have no explicit long-range electrostatics. PET-MAD's energies favour large dipoles more than r²SCAN's do, so it probably exaggerates differences between layers. The slab's free faces can set its gap. The melt's height is fixed by an assumed volume for each oxide, which the added thickness mostly repeats.", "note": "This is one small glass. Its step scatters from glass to glass by 0.6 to 1.2 V, depending on the layer, so only the mean of many is a prediction. A state's shares are as the DFT code divides it among the atoms, and another division would give other shares.", "zero_of_the_shifts": "The blank only adds HfO₂ to HfO₂, which should shift nothing, yet its vacuum step lies 0.26 ± 0.05 V from that of the stack with no layer, for an unknown cause. So the zero of these shifts is unsure by about that much, and those from the blank were mostly more negative than the measured ones. This layer's mean shift is negative from the blank and positive from the stack with no layer, so the calculation doesn't show which way it moves a threshold.", "threshold_shift_of_all_cells_V": {"mean": -0.036, "standard_error": 0.068, "cells": 126, "mean_from_the_stack_with_no_layer": 0.229}, "r2SCAN": {"vacuum_step_hafnia_less_silica_eV": -1.651, "slab_gap_eV": 2.662, "highest_filled_state_shares": {"Si": 0.03, "O": 0.95, "Hf": 0.0, "In": 0.01, "Nb": 0.01}, "lowest_empty_state_shares": {"Si": 0.02, "O": 0.4, "Hf": 0.01, "In": 0.23, "Nb": 0.34}, "threshold_shift_V": 0.178, "largest_force_left_eV_per_angstrom": 2.768, "dopants": {"In": {"effective_coordination_number": 4.58, "oxygen_bond_angstrom": 2.132, "share_of_its_oxygens_on_Si": 0.33, "share_of_its_oxygens_on_Hf": 0.53}, "Nb": {"effective_coordination_number": 4.77, "oxygen_bond_angstrom": 1.938, "share_of_its_oxygens_on_Si": 0.44, "share_of_its_oxygens_on_Hf": 0.33}}, "Si_O_Si_bridges": 41, "oxygens_on_one_Si": 14, "O_O_bonds": 0}, "structure_from_the_learned_potentials": {"cell_angstrom": [10.5, 10.5, 29.0], "elements": "Si Si O O O O O Si O O Si O O O Si O O O Si O O Si Si O O O O Si O O O O Si O Si O Si O Si O O O O O Si O Si Si Si O O Si Si O O O O O O Si O O O O O Si O Si Si O Si O O O O Hf O Hf Hf Hf O O O O O O Hf Hf Hf O O O Hf Hf Hf O O O O O Hf O O O O Hf Hf O O Hf O Hf O O O Hf Hf O O O Hf Hf O O Hf O Hf Hf O Hf O Hf O O O O O O O O O O O O In O In Nb O O O O O O O O O O O O O Nb Nb O O In In Nb", "tags": "000111010100000011001001000110110001111011011111100000000101101100010110222122122112112112122112112122221111222212121212121111222122111111112222111111111111111111111111", "positions_angstrom": [[7.484, 8.54, 6.081], [7.099, 0.85, 6.07], [1.597, 6.34, 5.739], [5.564, 10.371, 11.78], [2.702, 7.834, 12.479], [8.155, 8.992, 11.045], [4.735, 9.194, 8.748], [1.94, 8.92, 11.478], [6.748, 2.186, 5.204], [0.291, 8.821, 11.211], [2.865, 2.581, 6.206], [6.34, 3.605, 7.314], [8.898, 7.745, 6.128], [1.711, 3.65, 5.77], [1.023, 4.974, 6.381], [5.766, 0.5, 6.97], [9.902, 5.79, 12.822], [9.096, 7.707, 18.148], [5.43, 6.338, 5.845], [4.28, 2.982, 5.566], [1.717, 4.493, 12.372], [6.027, 9.98, 8.22], [9.657, 0.68, 7.9], [9.586, 4.623, 9.079], [5.428, 6.012, 7.46], [2.886, 7.628, 7.696], [1.308, 4.886, 7.983], [3.299, 4.236, 12.072], [0.739, 5.936, 10.509], [9.919, 5.189, 6.189], [6.544, 0.359, 9.471], [8.025, 2.725, 9.959], [6.574, 5.019, 8.097], [10.076, 2.051, 8.694], [5.82, 3.424, 5.773], [1.63, 2.094, 10.191], [5.453, 0.914, 10.563], [4.143, 6.554, 16.833], [0.32, 4.973, 11.766], [6.456, 7.503, 5.415], [4.065, 1.198, 9.805], [5.869, 2.372, 11.139], [7.07, 8.876, 7.63], [9.585, 0.703, 11.402], [4.173, 7.192, 12.798], [6.404, 4.751, 9.698], [6.868, 3.58, 10.728], [1.131, 0.242, 15.536], [9.58, 9.754, 10.643], [3.097, 2.569, 7.806], [2.08, 8.963, 5.61], [1.762, 10.338, 6.44], [2.645, 7.499, 6.091], [8.332, 1.097, 7.09], [2.472, 10.2, 7.884], [7.482, 9.965, 5.27], [10.321, 6.966, 8.14], [2.572, 8.565, 10.04], [4.007, 6.961, 5.402], [0.321, 5.671, 8.986], [10.284, 9.984, 15.128], [2.395, 1.121, 5.686], [9.556, 10.008, 9.039], [3.55, 3.726, 10.526], [0.201, 0.15, 6.77], [9.241, 6.435, 7.018], [7.943, 5.784, 7.71], [9.554, 3.156, 9.709], [3.154, 8.936, 8.618], [7.564, 0.113, 13.443], [3.03, 2.433, 9.515], [5.884, 4.93, 5.117], [5.67, 4.152, 21.866], [5.673, 7.652, 21.86], [8.198, 0.659, 22.06], [0.004, 7.626, 19.701], [8.195, 7.657, 22.057], [4.414, 0.652, 23.444], [5.559, 0.859, 19.68], [9.664, 4.154, 23.455], [2.944, 7.649, 22.05], [3.501, 2.585, 16.52], [1.392, 7.588, 18.163], [0.423, 0.665, 21.862], [1.958, 4.235, 18.27], [1.575, 5.95, 20.212], [4.415, 4.15, 23.449], [8.213, 2.324, 18.113], [2.446, 9.439, 18.32], [5.704, 2.404, 23.823], [9.392, 9.316, 20.115], [0.419, 4.152, 21.872], [9.664, 7.655, 23.444], [8.41, 5.84, 17.698], [0.438, 4.144, 19.706], [3.264, 2.398, 23.878], [3.829, 8.067, 18.999], [6.926, 2.406, 20.217], [0.455, 9.407, 23.806], [9.642, 2.516, 19.619], [1.832, 9.403, 22.339], [0.422, 7.651, 21.862], [2.948, 0.655, 22.053], [3.265, 9.4, 23.864], [6.544, 7.135, 17.992], [10.442, 0.538, 19.79], [5.866, 4.186, 19.755], [9.184, 0.461, 18.162], [8.514, 5.91, 23.877], [9.667, 0.656, 23.447], [5.674, 0.662, 21.864], [1.828, 2.402, 22.352], [3.872, 0.365, 18.73], [5.703, 9.403, 23.811], [4.418, 5.62, 19.549], [7.08, 5.905, 22.349], [2.775, 2.239, 18.456], [8.195, 4.156, 22.069], [1.316, 4.017, 15.1], [3.265, 5.905, 23.875], [5.567, 7.423, 19.737], [7.082, 9.407, 22.347], [1.701, 2.512, 20.244], [1.442, 9.346, 20.155], [9.942, 3.122, 15.495], [7.086, 4.183, 18.168], [4.412, 7.65, 23.439], [1.827, 5.9, 22.351], [8.516, 9.406, 23.875], [2.834, 6.155, 18.418], [0.454, 5.907, 23.823], [7.08, 2.406, 22.354], [6.885, 9.025, 16.255], [9.605, 5.67, 19.395], [6.42, 9.368, 20.0], [2.148, 9.812, 16.375], [6.885, 5.912, 20.3], [2.05, 0.954, 14.294], [10.132, 2.187, 13.614], [6.684, 0.899, 18.102], [8.516, 2.405, 23.883], [5.703, 5.904, 23.816], [0.456, 2.402, 23.826], [2.944, 4.151, 22.066], [7.85, 9.35, 18.36], [3.566, 3.164, 13.316], [8.316, 2.058, 12.64], [6.87, 9.02, 12.375], [1.398, 0.729, 18.453], [4.471, 2.708, 19.44], [7.666, 7.718, 13.575], [8.486, 4.21, 14.535], [5.443, 7.802, 11.961], [4.111, 5.598, 12.431], [4.701, 7.513, 14.349], [2.239, 10.382, 11.974], [9.49, 3.977, 17.321], [0.857, 1.753, 16.195], [7.488, 3.957, 12.162], [9.376, 6.389, 15.814], [6.836, 6.018, 15.603], [2.572, 2.705, 14.941], [5.662, 7.331, 16.028], [8.415, 1.853, 16.065], [10.154, 3.532, 11.224], [0.986, 1.452, 12.083], [8.299, 10.359, 15.391], [8.576, 6.02, 14.244]]}, "structure_after_r2SCAN": {"cell_angstrom": [10.5, 10.5, 29.0], "elements": "Si Si O O O O O Si O O Si O O O Si O O O Si O O Si Si O O O O Si O O O O Si O Si O Si O Si O O O O O Si O Si Si Si O O Si Si O O O O O O Si O O O O O Si O Si Si O Si O O O O Hf O Hf Hf Hf O O O O O O Hf Hf Hf O O O Hf Hf Hf O O O O O Hf O O O O Hf Hf O O Hf O Hf O O O Hf Hf O O O Hf Hf O O Hf O Hf Hf O Hf O Hf O O O O O O O O O O O O In O In Nb O O O O O O O O O O O O O Nb Nb O O In In Nb", "tags": "000111010100000011001001000110110001111011011111100000000101101100010110222122122112112112122112112122221111222212121212121111222122111111112222111111111111111111111111", "positions_angstrom": [[7.484, 8.54, 6.081], [7.099, 0.85, 6.07], [1.597, 6.34, 5.739], [5.74, 10.344, 11.779], [2.506, 7.722, 12.385], [8.054, 8.885, 10.942], [4.735, 9.194, 8.748], [1.8, 8.831, 11.39], [6.748, 2.186, 5.204], [0.159, 8.738, 11.145], [2.865, 2.581, 6.206], [6.34, 3.605, 7.314], [8.898, 7.745, 6.128], [1.711, 3.65, 5.77], [1.023, 4.974, 6.381], [5.766, 0.5, 6.97], [9.922, 5.443, 12.861], [9.009, 6.945, 17.658], [5.43, 6.338, 5.845], [4.28, 2.982, 5.566], [1.774, 4.271, 12.31], [6.027, 9.98, 8.22], [9.657, 0.68, 7.9], [9.585, 4.66, 9.095], [5.428, 6.012, 7.46], [2.886, 7.628, 7.696], [1.308, 4.886, 7.983], [3.368, 4.166, 11.993], [0.766, 5.883, 10.538], [9.919, 5.189, 6.189], [6.615, 0.374, 9.444], [8.012, 2.829, 9.959], [6.574, 5.019, 8.097], [10.076, 2.051, 8.694], [5.82, 3.424, 5.773], [1.723, 2.022, 10.094], [5.612, 0.928, 10.612], [3.957, 5.851, 16.359], [0.396, 4.829, 11.738], [6.456, 7.503, 5.415], [4.248, 1.276, 9.84], [6.116, 2.336, 11.362], [7.07, 8.876, 7.63], [9.451, 0.635, 11.39], [4.017, 7.172, 12.622], [6.321, 4.772, 9.685], [6.894, 3.695, 10.744], [1.308, 0.009, 15.183], [9.458, 9.694, 10.609], [3.097, 2.569, 7.806], [2.08, 8.963, 5.61], [1.762, 10.338, 6.44], [2.645, 7.499, 6.091], [8.332, 1.097, 7.09], [2.472, 10.2, 7.884], [7.482, 9.965, 5.27], [10.321, 6.966, 8.14], [2.492, 8.491, 9.978], [4.007, 6.961, 5.402], [0.344, 5.682, 9.002], [10.477, 9.789, 14.69], [2.395, 1.121, 5.686], [9.529, 10.001, 9.017], [3.641, 3.692, 10.449], [0.201, 0.15, 6.77], [9.241, 6.435, 7.018], [7.943, 5.784, 7.71], [9.541, 3.176, 9.666], [3.154, 8.936, 8.618], [7.634, -0.345, 13.515], [3.124, 2.408, 9.473], [5.884, 4.93, 5.117], [5.413, 3.415, 21.377], [5.415, 6.916, 21.371], [7.94, -0.078, 21.571], [-0.144, 6.901, 19.246], [7.938, 6.92, 21.568], [4.156, -0.085, 22.954], [5.281, 0.157, 19.202], [9.406, 3.418, 22.966], [2.686, 6.912, 21.562], [3.596, 2.274, 16.29], [1.201, 6.889, 17.62], [0.166, -0.072, 21.373], [1.762, 3.543, 17.876], [1.335, 5.253, 19.705], [4.158, 3.413, 22.96], [7.959, 1.607, 17.734], [2.236, 8.725, 17.794], [5.446, 1.667, 23.334], [9.136, 8.56, 19.659], [0.162, 3.416, 21.383], [9.406, 6.919, 22.955], [8.231, 5.075, 17.528], [0.154, 3.43, 19.185], [3.007, 1.661, 23.389], [3.619, 7.372, 18.499], [6.656, 1.686, 19.76], [0.198, 8.67, 23.317], [9.357, 1.642, 19.219], [1.575, 8.666, 21.85], [0.164, 6.914, 21.373], [2.69, -0.081, 21.564], [3.008, 8.663, 23.375], [6.37, 6.411, 17.56], [10.181, -0.257, 19.324], [5.57, 3.428, 19.267], [8.892, -0.436, 17.553], [8.257, 5.174, 23.388], [9.41, -0.08, 22.958], [5.417, -0.074, 21.375], [1.57, 1.666, 21.863], [3.569, -0.322, 18.33], [5.446, 8.667, 23.322], [4.168, 4.908, 19.051], [6.822, 5.168, 21.86], [2.456, 1.514, 17.942], [7.938, 3.419, 21.58], [1.355, 3.863, 15.092], [3.008, 5.168, 23.386], [5.294, 6.68, 19.281], [6.825, 8.67, 21.858], [1.409, 1.76, 19.725], [1.226, 8.607, 19.678], [9.969, 2.978, 15.326], [6.885, 3.421, 17.704], [4.155, 6.913, 22.95], [1.57, 5.163, 21.862], [8.259, 8.669, 23.386], [2.621, 5.43, 17.868], [0.197, 5.17, 23.334], [6.822, 1.67, 21.865], [6.88, 8.316, 15.895], [9.316, 5.043, 19.268], [6.165, 8.645, 19.521], [2.301, 9.476, 15.929], [6.626, 5.157, 19.796], [2.241, 0.864, 14.059], [10.323, 2.051, 13.499], [6.414, 0.281, 17.626], [8.258, 1.668, 23.394], [5.446, 5.167, 23.326], [0.198, 1.665, 23.337], [2.687, 3.415, 21.577], [7.608, 8.461, 17.943], [3.778, 3.171, 13.249], [8.287, 1.872, 12.832], [6.833, 8.79, 12.346], [1.053, -0.071, 17.939], [4.177, 1.974, 19.021], [7.613, 7.147, 13.187], [8.222, 3.311, 14.17], [5.258, 7.825, 11.788], [4.074, 5.594, 12.249], [4.498, 7.484, 14.162], [2.159, 10.296, 11.826], [9.549, 3.4, 17.348], [1.041, 1.487, 16.017], [7.513, 4.365, 12.075], [8.919, 5.135, 15.486], [6.333, 5.412, 14.784], [2.679, 2.594, 14.76], [5.491, 6.755, 15.634], [8.617, 1.43, 15.85], [10.208, 3.423, 11.147], [0.96, 1.392, 11.899], [8.556, 9.856, 15.381], [8.143, 5.314, 13.702]]}, "run_times": ["melt and quench of 2 cells with the learned potential PET-MAD, 64 runs (168 atoms): 4,223 to 6,777 s each on 4 vCPUs (AMD EPYC).", "r²SCAN relaxation, 127 runs (168 atoms): 143 to 1,041 s each on 16 vCPUs (AMD EPYC, Intel Xeon).", "HSE06 single point, 4 runs (168 atoms): 606 to 761 s each on 16 vCPUs (AMD EPYC, Intel Xeon)."]}